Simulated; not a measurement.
{"formula": "Ba2ThIrO6", "space_group": "Fm-3m", "property": "electric field gradients and quadrupole couplings", "method": {"name": "r²SCAN", "program": "dft", "known_error": "In our tests on 74 crystals, none a known magnet or with a U, 83 quadrupole couplings lay typically 10% from the measured ones, but small ones can be far off, and in four salts with nearly degenerate d orbitals Fe's Mössbauer splittings were mostly 1.6 to 3 times too large."}, "notes": ["The gradients are for atoms at rest. Vzz is the tensor's principal value of largest size. A coupling is the size of eQVzz/h, for the isotope's tabulated quadrupole moment Q (Stone, IAEA, INDC(NDS)-0833, 2021).", "Spin–orbit coupling is left out, which can move the gradients at and beside Th and Ir. In our tests it moved some heavy elements' by next to nothing, and Bi's in Bi₂Se₃ by over half.", "The gradients are those of the magnetic state, whose order, uneven filling of the orbitals or slight distortion can give a site a gradient or an asymmetry that the structure's symmetry forbids. Where it makes a site's atoms differ, the largest is given. An NQR line leaves out the hyperfine field of that order, which would split it.", "The remaining notes are on the crystal's structure and ground state.", "Without a U, r²SCAN can turn an insulating oxide or halide with moments into a metal.", "The magnetic orders were compared without spin–orbit coupling, which is strong on Ir, and can change which is lowest.", "r²SCAN can give a metal moments that are too large, or that the real one lacks, and can choose the wrong order."], "caution": "The crystal's structure or ground state is in some doubt; see the notes after the results.", "values": {"sites": {"Ba": {"Vzz_1e21_V_per_m2": 0.0}, "Th": {"Vzz_1e21_V_per_m2": 0.0}, "Ir": {"Vzz_1e21_V_per_m2": 0.0}, "O": {"Vzz_1e21_V_per_m2": 5.53, "asymmetry": 0.0, "Vzz_axis": "along ⟨100⟩ (towards a neighbouring Ir)", "isotope": "17O", "quadrupole_coupling_size_MHz": 3.43, "highest_NQR_line_MHz": 1.03}}}, "structure": {"cell": {"a": 8.541}, "sites": [["Ba", "8c", 0.25, 0.25, 0.25], ["Th", "4a", 0, 0, 0], ["Ir", "4b", 0.5, 0.5, 0.5], ["O", "24e", 0.2654, 0, 0]], "relaxed_in": "r²SCAN", "starting_structure": "a calculated one from the Alexandria database"}, "ground_state": {"method": "r²SCAN", "program": "dft", "energy_above_hull_meV_per_atom": 23, "magnetic_order": "ferromagnetic"}, "notes_on_the_results": {"notes": ["Among the atoms of O, Vzz lies along 3 different directions.", "By Löwdin's projections, O's p orbital along the axis of Vzz holds 1.53 electrons, and the two across it 1.69 each on average. These counts move charge from anions to cations, so they compare only between sites with like neighbours, and to about 0.03 electron. In our tests an imbalance of under 0.2 electron followed the gradient poorly.", "The remaining notes are on the crystal's structure and ground state.", "The Ir ions lie on a symmetry axis and, by a rough count from the net moment, may have their d level partly filled. Uniform strains that split it led to no clearly lower state, but no run started from a Jahn–Teller distortion that alternates from ion to ion. So r²SCAN could have missed a gap that needs such a distortion, or an order of the orbitals or charges.", "Spin–orbit coupling takes the ground state's density of states at the Fermi level from 0.41 to 0.27 per eV per atom.", "Spin–orbit coupling takes the ground state's largest spin moment from 0.48 to 0.30 μB."]}, "run_times": {"this_property": ["r²SCAN single point with electric field gradients, 2 runs (10 atoms, spin-polarised): 8 s (11×11×11 k-mesh) and 28 s (14×14×14 k-mesh) on 16 vCPUs.", "r²SCAN single point (10 atoms, 8×8×8 k-mesh, spin-polarised): 22 s on 4 vCPUs (Intel Xeon).", "Together these used 11 vCPU-minutes."]}}